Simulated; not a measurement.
{"formula": "HgZnSe2", "space_group": "Pmn2_1", "property": "Seebeck coefficient against doping and temperature", "of": {"carriers": "holes"}, "method": {"name": "Boltzmann equation at a constant relaxation time, on HSE06's bands with spin–orbit coupling, as our own script fitted them to its levels and r²SCAN's", "program": "The DFT code and BoltzTraP2 26.3.1", "known_error": "In our tests on 16 doped crystals with gaps under 1 eV in r²SCAN, it missed 66 measured coefficients by 20 μV/K in the median, and nine in ten by under 70."}, "notes": ["BoltzTraP2 interpolated the bands from 153 k-points that symmetry leaves distinct, and misses further points near the edges by about 1 meV.", "Each mass is that of one parabolic band with as many holes and the same conductivity or Seebeck coefficient.", "The values without an axis are for grains of all orientations side by side.", "While one sign of carrier conducts, the coefficient depends on how the relaxation time changes with energy, and not on its length. The second set of values has scattering in proportion to the density of states, which in doped crystals missed measurements by more, nearly always falling short, and sometimes had the wrong sign.", "The highest power factor is sought among the dopings of 10¹⁷ to 10²¹ per cm³ that give the coefficient the carriers' own sign, and leave the Fermi level within 0.5 eV of the gap.", "Doping only moves the Fermi level in the static crystal's bands, which is crude at 10²¹ per cm³. Phonon drag and polarons are left out, and whether the crystal can be so doped or so heated isn't calculated."], "caution": "Some of these results are doubtful; see the notes after them.", "structure": {"cell": {"a": 4.126, "b": 7.275, "c": 6.785}, "sites": [["Hg", "2a", 0, 0.0999, 0], ["Zn", "2a", 0, 0.4208, 0.4967], ["Se", "2a", 0, 0.1036, 0.6089], ["Se", "2a", 0, 0.4406, 0.134]], "relaxed_in": "r²SCAN+rVV10", "starting_structure": "a calculated one from the Alexandria database"}, "values": {"net_doping_per_cm3": [1e+18, 1e+19, 1e+20, 1e+21], "seebeck_coefficient_microvolt_per_K": {"300 K": [410, 224, 90, 34], "600 K": [528, 334, 162, 65], "900 K": [519, 403, 221, 93]}, "seebeck_coefficient_with_scattering_by_density_of_states_microvolt_per_K": {"300 K": [322, 142, 36, 19], "600 K": [437, 246, 86, 26], "900 K": [-175, 296, 135, 36]}, "seebeck_coefficient_by_axis_microvolt_per_K": {"a": {"300 K": [402, 215, 80, 32], "600 K": [514, 319, 148, 59], "900 K": [540, 387, 205, 86]}, "b": {"300 K": [432, 249, 110, 28], "600 K": [553, 358, 179, 57], "900 K": [447, 417, 230, 88]}, "c": {"300 K": [447, 261, 118, 42], "600 K": [577, 382, 204, 80], "900 K": [507, 452, 264, 112]}}, "conductivity_over_relaxation_time_1e18_per_ohm_m_s": {"300 K": [0.07, 0.65, 4.6, 25], "600 K": [0.049, 0.48, 4.0, 25], "900 K": [0.042, 0.38, 3.5, 25]}, "conductivity_over_relaxation_time_by_axis_1e18_per_ohm_m_s": {"a": {"300 K": [0.17, 1.5, 9.8, 43], "600 K": [0.11, 1.0, 8.1, 42], "900 K": [0.082, 0.77, 6.7, 41]}, "b": {"300 K": [0.023, 0.22, 2.0, 12], "600 K": [0.02, 0.2, 1.9, 12], "900 K": [0.02, 0.18, 1.7, 12]}, "c": {"300 K": [0.021, 0.21, 2.1, 21], "600 K": [0.021, 0.21, 2.1, 21], "900 K": [0.023, 0.21, 2.1, 21]}}, "undoped_seebeck_coefficient_microvolt_per_K": {"600 K": -493, "900 K": -349}, "undoped_seebeck_coefficient_with_scattering_by_density_of_states_microvolt_per_K": {"600 K": -680, "900 K": -452}, "undoped_seebeck_coefficient_by_axis_microvolt_per_K": {"a": {"600 K": -297, "900 K": -229}, "b": {"600 K": -635, "900 K": -439}, "c": {"600 K": -625, "900 K": -416}}, "undoped_conductivity_over_relaxation_time_1e18_per_ohm_m_s": {"600 K": 0.0011, "900 K": 0.029}, "undoped_conductivity_over_relaxation_time_by_axis_1e18_per_ohm_m_s": {"a": {"600 K": 0.0014, "900 K": 0.035}, "b": {"600 K": 0.001, "900 K": 0.027}, "c": {"600 K": 0.00099, "900 K": 0.026}}, "undoped_carriers_of_each_sign_per_cm3": {"600 K": 3500000000000000.0, "900 K": 1e+17}, "fermi_level_below_the_valence_band_top_eV": {"300 K": [-0.06, 0.01, 0.11, 0.36], "600 K": [-0.19, -0.07, 0.08, 0.35], "900 K": [-0.35, -0.17, 0.03, 0.33]}, "conductivity_mass_in_electron_masses": {"300 K": [0.4, 0.43, 0.61, 1.1], "600 K": [0.58, 0.59, 0.7, 1.1], "900 K": [0.73, 0.73, 0.81, 1.1]}, "seebeck_mass_in_electron_masses": {"300 K": [0.52, 0.55, 0.68, 1.1], "600 K": [0.66, 0.67, 0.74, 1.1], "900 K": [0.77, 0.77, 0.82, 1.1]}, "highest_power_factor_over_relaxation_time_1e10_W_per_m_K2_s": {"300 K": 4.0, "600 K": 11, "900 K": 22}, "doping_at_that_power_factor_per_cm3": {"300 K": 4e+19, "600 K": 2e+20, "900 K": 8e+20}, "seebeck_coefficient_at_that_power_factor_microvolt_per_K": {"300 K": 128, "600 K": 131, "900 K": 104}, "gap_of_these_bands_eV": 0.81}, "ground_state": {"method": "r²SCAN+rVV10", "program": "dft", "energy_above_hull_meV_per_atom": 33, "magnetic_order": "none"}, "notes_on_the_results": {"notes": ["The bands are r²SCAN's, corrected by a fit to HSE06's own levels at 40 k-points. Near the edges the fit misses a point that is left out of it by about 4 meV, on average.", "The bands have a gap of 0.81 eV, against a gap of 0.32 eV in r²SCAN with spin–orbit coupling. HSE06 was made self-consistent on a thin k-mesh, which can widen a narrow gap by about 0.05 eV.", "Within 0.3 eV of their top, the valence bands have maxima at Γ (one valley) and at Γ (one valley, 0.26 eV lower).", "The undoped crystal's own electrons and holes change the coefficient by 10 μV/K or more up to 10¹⁸ per cm³ at 900 K, and the second set's often at heavier doping and lower temperature too. Those values hang on the gap, and on giving electrons and holes the same relaxation time.", "The undoped values hang on the gap, and the coefficient above all on the assumption that electrons and holes have the same relaxation time. At 600 K they hold only for a perfect crystal, since a real one's defects can outnumber so few carriers. At 300 K the gap is too wide for the sums to give them.", "The remaining notes are on the crystal's structure and ground state.", "Another structure of this formula, one from Alexandria in space group I-42d, lies 17 meV per atom below the crystal.", "In r²SCAN+rVV10, a gap as narrow as this crystal's is often half the real one, or less."]}, "run_times": {"this_property": ["r²SCAN single point, 2 runs (8 atoms): 9 s (48 k-points) and 26 s (180 k-points) on 4 vCPUs (AMD EPYC).", "r²SCAN single point with band energies (8 atoms, 120 k-points, bands at 142 k-points): 21 s on 16 vCPUs (AMD EPYC).", "r²SCAN single point with band energies (8 atoms, 120 k-points, bands at 4 k-points): 10 s on 4 vCPUs (AMD EPYC).", "r²SCAN+SOC single point with band energies, 6 runs (8 atoms, 90 k-points): from 19 s (bands at 23 k-points) to 49 s (bands at 58 k-points) on 16 vCPUs (Intel Xeon), summing to 3.1 min.", "Gaussian-process model of a hybrid's correction to the bands, 3 runs: 1 to 2 s each on 4 vCPUs (AMD EPYC), summing to 4 s.", "HSE06+SOC single point with band energies, 2 runs (8 atoms, 24 k-points, light settings): 3.1 min (bands at 12 k-points) and 4.1 min (bands at 18 k-points) on 16 vCPUs (Intel Xeon).", "BoltzTraP2, band interpolation and Boltzmann transport (8 atoms, 10 bands, 153 irreducible k-points): 8 s on 4 vCPUs (AMD EPYC).", "BoltzTraP2, band interpolation and search for valleys (8 atoms, 10 bands, 153 irreducible k-points): 8 s on 4 vCPUs (AMD EPYC).", "Together these used 2.9 vCPU-hours."]}}